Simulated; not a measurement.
{"step": "Ru(chd)(CO)3* → Ru(CO)3* + chd*", "covered_by": "O*, 10 in the cell, or 5.9 a nm²", "abbreviations": {"chd": "1,3-cyclohexadiene, C6H8"}, "face": "Ru(10-15)", "about": "Part of a network of reactions for the thermal atomic layer deposition of Ru on itself. The slab was cut from the crystal at rev-vdW-DF2's lattice (a = 2.711, c = 4.276 Å), and is 7.2 Å thick, with its lowest 50% of atoms held. It has narrow (0001) terraces, between steps of both close-packed sorts. In rev-vdW-DF2's tests of this slab with Cl, CO and an adatom, a finer k-mesh than the energies' moved an energy of adsorption by up to 0.01 eV (0.6%), a wider cell (where the site was the same) by 0.01 eV (0.6%), and more held layers by 0.13 eV (7.0%), where the percentages are of those energies' mean size.", "method": "Plane-wave PAW DFT in our DFT code. rev-vdW-DF2 made the structures and vibrations, from starts that learned potentials proposed, and r²SCAN+rVV10, optB88-vdW and RPBE are single points on those structures. optB88-vdW is close kin to rev-vdW-DF2, so their agreement shows little. RPBE has no dispersion, so it binds large fragments too weakly, to the slab and to each other. A star marks what is adsorbed. Energies are electronic, with no zero-point energy unless they say so. PET-MAD ran with D3 dispersion. The slab is Ru100, with its lowest 50 atoms held, in a cell of 1.69 nm² by 27.5 Å, with a dipole correction. Its k-mesh is 2×2 shifted for structures and 2×2 shifted for energies, which are extrapolated from a Gaussian smearing of 0.2 eV. Each energy had a search for lower electronic states. rev-vdW-DF2's also tested for a magnet, and the other methods have spin only where it found one. In a bond or a structure the slab's atoms are marked (s) and the layer's (l), and z is from the slab's highest atom under the layer alone. Atoms count as bonded within 1.22 times the sum of their covalent radii plus 0.1 Å, and hollows of different stacking aren't told apart. Wavenumbers are with the slab held still, so by the reduced mass the stretch of a bond to one of its atoms is too low, by up to about half where that atom is much the lighter. The layer is held still too, so the stretch of a heavy atom's bond to one of its light atoms can be several times too low. The layer's copies are spectators, and whatever the equation names is added to them. Every structure has that same count, which stay whole on the slab but are arranged anew, and its energy is taken against the layer alone, as its own search arranged it, which needn't be the lowest way. What is added can squeeze the spectators into the rest of a small cell, which can cost more than on a wide face at this coverage. Only a metal atom that is added, bare or in a complex, may bond to spectators, and not if one of its ligands is their like. Any other bond to one counts as another species, and so as another step. Whether such a layer would form, or last at a process's temperature, isn't tested here. Each reactant and product is at its lowest found, in a cell of its own with the whole layer. But Ru(chd)(CO)3* was sought by landing the free molecule, so a lower form may lie behind a barrier. A path may pass through such a form, and the values still count from the given one.", "the_layer_alone_in_rev-vdW-DF2": {"copies_by_their_bonds": {"O to 3 Ru": 8, "O to 2 Ru": 2}}, "search": "The learned potential PET-MAD began 32 scans, tried tops in 128 further arrangements of the spectators, and refined the lowest. A further search put DFT's top on the clean face among the spectators. Another search began from a low pose of Ru(chd)(CO)3* that DFT had relaxed. DFT tried only the lowest few paths, and a lower one may exist. Moves between sites, of the spectators too, are taken to be faster than the step.", "known_errors": ["Against 15 barriers of small molecules on Ru, Rh, Ir and NiAl, derived from measurements (three are those of functionals that match molecular beams, one of them RPBE), the mean absolute error was 0.41 eV (46% of the mean size) in rev-vdW-DF2, 0.50 (55%) in r²SCAN+rVV10, 0.35 (39%) in optB88-vdW and 0.16 (18%) in RPBE. On average rev-vdW-DF2 put the 7 from the gas 0.56 eV (77%) too low, the 5 splittings on the surface 0.29 eV (31%) too low and the 3 recombinations 0.28 eV (22%) too high. In rev-vdW-DF2, 29 differences between them of over 0.2 eV (0.87 on average) were 58% off, and 86% had the right sign. So rev-vdW-DF2 missed our pass mark (0.2 eV and 25%, with differences under 50% off and 85% right in sign). RPBE met it. Trends between faces are barely tested. No measured case had a halogen, a precursor or a large ligand, or was on Mo or a silicide.", "In all 26 whole reactions that were checked against tabulated enthalpies (of metal halides, carbonyls and RuO₄), all four methods put the way from the gaseous precursor to the film too far uphill, by a mean 1.6 to 1.9 eV a molecule (47% to 57% of the mean size). Their spread doesn't show this error, and how it's shared among the steps is unknown.", "That check is of clean faces. Among spectators only two values were checked, water's binding among O on Ru and CO's barrier to burning among O on Rh (with 0.44 of a layer, against the measured 0.5), and the mean absolute error was 0.18 eV (20% of the mean size) in rev-vdW-DF2, 0.33 (37%) in r²SCAN+rVV10, 0.18 (21%) in optB88-vdW and 0.27 (30%) in RPBE. These are too few for a pass.", "A lower arrangement may exist. A fragment that is no step's reactant has seldom had such a start.", "Of 161 random states and tops on covered faces, a search twice as long from another seed found one lower by over 0.1 eV for 29 (18%), by 1.12 eV at most, and only a higher one for 25. It found one for 1 of the 2 that had none.", "In 14 random cases with no spin in the narrower cells, VASP's r²SCAN+rVV10 gave the saddles' heights over their two ends within 0.008 eV of this program's on average (1.0% of their mean size), and 0.04 eV at worst."], "outcome": "The top is a saddle that was converged on DFT's forces, with a negative curvature along its mode. DFT relaxations from its two sides gave the structures before and after it. Those could stop at 0.05 eV/Å, so either may be a shelf and no true minimum. It's the highest point of a path of several stages, not all of which DFT followed.", "top_above_the_reactants_eV": {"covered": {"r²SCAN+rVV10": 1.68, "optB88-vdW": 1.52, "RPBE": 1.29}, "clean": {"rev-vdW-DF2": 0.1, "r²SCAN+rVV10": 0.04, "optB88-vdW": 0.13, "RPBE": 0.41}}, "top_above_the_free_molecule_eV": {"covered": {"r²SCAN+rVV10": -1.34, "optB88-vdW": -1.06, "RPBE": 1.51, "signs": "differ, but only by RPBE's"}, "clean": {"rev-vdW-DF2": -4.3, "r²SCAN+rVV10": -5.02, "optB88-vdW": -4.16}}, "rise_of_the_top_from_the_clean_face_eV": {"r²SCAN+rVV10": 3.68, "optB88-vdW": 3.1, "RPBE": 3.01, "signs": "agree"}, "entrance": "PET-MAD pressed the molecule through the layer onto the slab and lifted it off in several ways, and DFT relaxed only the highest point of the lowest one or two, with the height of its centre held and springs that keep its bonds from stretching far, which can raise it. A point whose layer then moved by over 0.8 Å is passed over, so the easiest way in may be lower. It lay 3.1 Å from the slab, and at -0.37 eV against the free molecule in rev-vdW-DF2. So no clear barrier over the gas was seen, but the potential may hide one further in.", "rates": {"about": "By transition-state theory, at kT/h over the highest in free energy of the top and the two sides, with no tunnelling, diffusion or count of equivalent paths. Where two fragments meet, a constant is per site, and is to be multiplied by both coverages. The adsorbate's atoms vibrate harmonically on a rigid slab, with imaginary modes and those under 50 cm⁻¹ raised to that, which understates the entropy of what is loosely bound. They leave out the layer's own vibrations and the entropy of its arrangements. The products apart have no energy here, so no rise to them is counted.", "°C": [200, 300, 400], "forward": {"rev-vdW-DF2_zero_point_change_to_the_top_eV": -0.12, "rev-vdW-DF2_prefactor_over_the_top_at_300_°C_per_s": "9.4e+13", "log10_rate_constant_per_s": {"rev-vdW-DF2": [-0.9, 1.8, 3.7], "r²SCAN+rVV10": [-2.8, 0.2, 2.4], "optB88-vdW": [-1.1, 1.6, 3.6], "RPBE": [1.3, 3.6, 5.2], "range": [4.1, 3.4, 2.8], "range_without_RPBE": [1.9, 1.6, 1.3]}}, "from_the_gas": {"about": "Of an ideal gas that is trapped at every collision, and then either leaves or takes this step, on 15 sites a nm². It assumes a free way to where the path begins, which may be a ready hole in the layer, so the real chance may be orders of magnitude lower.", "collisions_per_site_and_s_at_10_Pa": [5000.0, 4500.0, 4200.0], "log10_chance_per_collision_if_the_way_in_is_free": {"rev-vdW-DF2": [0.0, 0.0, 0.0], "r²SCAN+rVV10": [0.0, 0.0, 0.0], "optB88-vdW": [0.0, 0.0, 0.0], "RPBE": [-22.0, -19.2, -17.2], "range": [22.0, 19.2, 17.2], "range_without_RPBE": [0.0, 0.0, 0.0]}}}, "in_rev-vdW-DF2": {"apart": {"Ru(chd)(CO)3*": "Ru to 3 Ru; C to 2 Ru (×2); C to 1 Ru; O to 1 Ru (×2)"}, "along_the_path": {"before": {"eV_against_the_top_on_the_structures_mesh": -0.59, "parting_Ru1–C14_Å": 2.31, "bonded": "Ru to 5 Ru; C to 2 Ru (×2); O to 2 Ru; C to 1 Ru; O to 1 Ru"}, "top": {"eV_against_the_top_on_the_structures_mesh": 0.0, "parting_Ru1–C14_Å": 3.3, "bonded": "Ru to 5 Ru; C to 2 Ru (×2); O to 2 Ru; C to 1 Ru; O to 1 Ru"}, "after": {"eV_against_the_top_on_the_structures_mesh": -1.18, "parting_Ru1–C14_Å": 4.9, "bonded": "Ru to 5 Ru; C to 1 Ru (×3); C to 2 Ru (×2); O to 2 Ru; O to 1 Ru"}}, "at_the_top": {"bonds_to_the_slab_Å": {"Ru1–Ru(s)": [2.63, 2.71, 2.72, 2.72, 2.74], "C16–Ru(s)": [2.04, 2.04], "O17–Ru(s)": [2.19, 2.25], "C18–Ru(s)": [2.02], "C20–Ru(s)": [2.18, 2.4], "O21–Ru(s)": [2.22]}, "own_bonds_Å": {"C2–C4": 1.44, "C4–C6": 1.36, "C6–C8": 1.49, "C8–C11": 1.52, "C2–C14": 1.36, "Ru1–C16": 2.09, "C16–O17": 1.31, "Ru1–C18": 2.07, "C18–O19": 1.18, "Ru1–C20": 1.96, "C20–O21": 1.22}, "bader_charge_e": -1.08, "bader_charges_e": {"Ru1": 0.43, "C2": -0.04, "C4": -0.03, "C6": -0.01, "C8": 0.03, "C11": 0.05, "C14": -0.05, "C16": 0.19, "O17": -1.04, "C18": 0.73, "O19": -1.07, "C20": 0.53, "O21": -1.07}, "work_function_eV": {"the_layer_alone": 5.87, "with_it": 5.42}, "wavenumbers_cm-1": "73i 36 42 52 75 84 125 132 142 155 179 220 235 254 282 287 306 317 349 354 383 383 399 421 461 470 506 522 555 668 724 765 858 912 931 949 969 987 993 1054 1114 1128 1150 1157 1210 1286 1312 1355 1361 1406 1418 1506 1540 1587 1799 2553 2875 2935 2997 3019 3077 3088 3094", "to_the_nearest_spectators_Å": ["O21–O(l) 2.79", "H5–O(l) 2.81", "C18–O(l) 2.86"], "structure_Å": "Ru1 0.00 0.00 0.68; C2 -2.93 -0.19 2.82; H3 -3.65 -0.86 2.33; C4 -3.26 1.21 2.94; H5 -4.27 1.55 2.71; C6 -2.30 2.09 3.31; H7 -2.50 3.17 3.34; C8 -0.92 1.60 3.58; H9 -0.39 1.51 2.57; H10 -0.32 2.31 4.16; C11 -0.92 0.20 4.18; H12 0.10 -0.19 4.26; H13 -1.33 0.23 5.21; C14 -1.79 -0.70 3.35; H15 -1.61 -1.78 3.34; C16 -0.62 1.94 0.21; O17 -1.39 2.95 0.55; C18 1.78 -0.11 1.73; O19 2.09 -0.17 2.87; C20 -0.53 -1.88 0.75; O21 -0.30 -2.98 1.22; Ru(s) 0.64 -1.32 -1.62; Ru(s) -0.66 1.05 -1.64; Ru(s) -1.97 -1.24 -0.77; Ru(s) 2.59 -0.25 -0.12; Ru(s) 1.37 2.18 -0.18; Ru(s) -1.98 3.37 -1.59; Ru(s) -0.05 4.50 -0.21; Ru(s) -0.69 -3.65 -0.86; O(l) 2.26 -3.57 0.31; O(l) -6.59 2.23 1.28; O(l) 4.32 -0.89 0.68"}}, "notes": ["Ru(chd)(CO)3* is bound differently on the clean face (Ru to 3 Ru; C to 1 Ru (×2); C to 2 Ru (×2); O to 1 Ru (×2)), so the two faces' values are of unlike states.", "In RPBE the reactant lies above the free molecule at this structure, so barriers and rates from that state mean little there."], "doubts": ["Some of these results are doubtful; see the notes after them."], "notes_on_the_results": {"doubts": ["Ru(chd)(CO)3* has a ligand that touches its Ru only by another atom than the usual C, which is 3.01 Å away.", "In rev-vdW-DF2 1 of 9 starts of Ru(chd)(CO)3* didn't stay as they were. The lowest of those became Ru(chd)(CO)2* + CO*, 0.20 eV above the given state, which may be short-lived.", "In rev-vdW-DF2 1 of 5 starts of Ru(chd)(CO)3* on the clean face didn't stay as they were. The lowest of those became Ru(chd)(CO)2* + CO*, 0.67 eV below the given state, which may be short-lived.", "On PET-MAD 11 of 64 starts of Ru(chd)(CO)3* on the clean face broke up, so it may split as it lands. Its state is only the lowest that stayed whole."]}, "run_times": ["a search for a fragment's layers with the learned potential PET-MAD (140 atoms): 4,876 s on 16 vCPUs (AMD EPYC).", "anneals by molecular dynamics, and relaxations with a learned potential, and not DFT (110 atoms): 48 s on one shared H100.", "relaxations with a learned potential, and not DFT (110 atoms): 1 s on one shared H100.", "rev-vdW-DF2 relaxation of a slab in our DFT code, 5 runs (110 atoms): 116 to 255 s each on 16 vCPUs (AMD EPYC).", "rev-vdW-DF2 single point on a slab in our DFT code, with a search for lower electronic states, 4 runs (110 to 131 atoms): 84 to 912 s each on 16 vCPUs (AMD EPYC, Intel Xeon).", "a search for a fragment's poses with the learned potential PET-MAD (121 atoms): 1,047 s on 16 vCPUs (AMD EPYC).", "a search for a step's saddles with the learned potential PET-MAD, 4 runs (121 to 131 atoms): 3,328 to 7,363 s each on 16 vCPUs (AMD EPYC, Intel Xeon).", "a search for a fragment's poses among spectators with the learned potential PET-MAD (131 atoms): 1,625 s on 16 vCPUs (AMD EPYC).", "rev-vdW-DF2 search for a saddle and its ends in our DFT code, with the learned potential PET-MAD choosing the steps, 2 runs (131 atoms): 4,026 to 5,053 s each on 16 vCPUs (AMD EPYC, Intel Xeon).", "r²SCAN+rVV10 single point on a slab in our DFT code, with a search for lower electronic states, 2 runs (110 to 131 atoms): 303 to 545 s each on 16 vCPUs (AMD EPYC, Intel Xeon).", "optB88-vdW single point on a slab in our DFT code, with a search for lower electronic states, 2 runs (110 to 131 atoms): 102 to 210 s each on 16 vCPUs (AMD EPYC, Intel Xeon).", "RPBE single point on a slab in our DFT code, with a search for lower electronic states, 2 runs (110 to 131 atoms): 90 to 164 s each on 16 vCPUs (AMD EPYC, Intel Xeon).", "rev-vdW-DF2 relaxation of a held top in our DFT code, with the learned potential PET-MAD choosing the steps (131 atoms): 152 s on 16 vCPUs (AMD EPYC).", "rev-vdW-DF2 force constants of an adsorbate by finite differences in our DFT code, 4 runs (131 atoms): 1,633 to 2,307 s each on 16 vCPUs (AMD EPYC, Intel Xeon)."]}